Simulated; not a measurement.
{"formula": "HfFeB4", "space_group": "Pbam", "property": "magnetic ground state among collinear orders", "method": {"name": "r²SCAN", "program": "dft", "known_error": "On metals of V to Ni other than oxides and halides in our tests, it told rightly whether a magnet has a net moment or is an antiferromagnet in 82 of 96, made strong magnets' net moments 14% too large on average, and gave moments to 13 of 22 that have no magnetic order. Its competing phases and elements may have used any of our builds. Put on one zero, their energies agreed within 0.13 meV per atom in nine of ten, but about one magnetic run in fifty ended in another state."}, "notes": ["The moments are spins alone, and a site's is that within a sphere whose radius is about 0.4 of its atom's shortest bond.", "The values with spin–orbit coupling rest on a further run, with no atom moved and the spins started along c. All the others leave it out.", "r²SCAN puts the magnetic metals Cr, Fe and Co too low in energy beside many of their compounds, so one that has been made can seem unstable, most of all where that element is among its competing phases.", "Plain r²SCAN's moments in the antiferromagnetic metals that we tested were about right where the measured ones are large, but 1 to 2 μB too high where those are about 2 μB or less. Plain r²SCAN also gives moments, small or large, to many metals that have no magnetic order."], "caution": "Some of these results are doubtful; see the notes after them.", "values": {"magnetic_order": "antiferromagnetic", "kind_of_order_is_decided_in_this_method": true, "net_moment_μB_per_formula_unit": 0.0, "site_moments_μB": {"Fe": [1.13, -1.13]}, "with_spin_orbit": {"sizes_of_spin_moments_μB": {"Fe": 1.12}}, "without_it_on_the_same_k_points": {"sizes_of_spin_moments_μB": {"Fe": 1.12}}, "list_of_orders": [{"order": "the ground state's order (spins opposed in all of the Fe–Fe pairs at 3.23 Å and all at 4.55 Å)", "energy_meV_per_magnetic_atom": -13.8}, {"order": "spins opposed in all of the Fe–Fe pairs at 3.23 Å and half at 4.55 Å (0.7 μB on Fe)", "energy_meV_per_magnetic_atom": -3.0}, {"order": "parallel spins (0.4 μB on Fe)", "energy_meV_per_magnetic_atom": 0}, {"order": "no moments", "energy_meV_per_magnetic_atom": 1.5}]}, "structure": {"cell": {"a": 5.734, "b": 11.118, "c": 3.245}, "sites": [["Hf", "4g", 0.1278, 0.151, 0], ["Fe", "4g", 0.1331, 0.4099, 0], ["B", "4h", 0.0241, 0.6934, 0.5], ["B", "4h", 0.1149, 0.5475, 0.5], ["B", "4h", 0.1338, 0.9679, 0.5], ["B", "4h", 0.211, 0.8135, 0.5]], "relaxed_in": "r²SCAN", "starting_structure": "a calculated one from the Alexandria database"}, "ground_state": {"method": "r²SCAN", "program": "dft", "energy_above_hull_meV_per_atom": 14}, "notes_on_the_results": {"notes": ["By their coarse meshes of k-points, the list's energies can be several meV off.", "Spins are parallel out to 2.52 Å, and opposed in all of the Fe–Fe pairs at 3.25 Å and in all at 4.11 Å.", "This is the lowest state found from 20 collinear starts. The list's distances and energies, per Fe, are from rougher runs with fewer k-points, on the structure relaxed from parallel spins. With the two compared states relaxed and with the full k-points, this state lies 21 meV per Fe below parallel spins."]}}